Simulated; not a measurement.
{"formula": "PbZrO3", "space_group": "P2_1/c", "property": "refractive index and optical absorption", "method": {"name": "r²SCAN by independent particles, moved to HSE06's gap, without excitons, local fields, phonons or spin–orbit coupling", "program": "dft", "known_error": "In our tests on 54 crystals with direct gaps over 1.2 eV, it missed the refractive index measured below the gap by 3% on average, while Abbe numbers were about a quarter too high, and absorption near the edge was often only half the measured."}, "notes": ["If p, d or f levels of Pb form a band edge, spin–orbit coupling mixes them, which can brighten a weak or forbidden transition, though not one that parity forbids.", "The onsets share the error of HSE06's gap. In our tests on 56 compounds of Tl, Pb or Bi, HSE06 without spin–orbit coupling missed the measured gap by 0.5 eV on average, and was usually too wide.", "Coordinates of k are in the reciprocal axes of the conventional cell.", "The remaining notes are on the crystal's structure and ground state.", "The gap in r²SCAN is typically 20 to 30% too narrow, by our tests.", "With spin–orbit coupling a gap in r²SCAN is usually too narrow, so it needn't be nearer the real one than the gap without."], "caution": "Some of these results are doubtful; see the notes after them.", "structure": {"cell": {"a": 7.13, "b": 5.564, "c": 7.651, "beta": 98.37}, "sites": [["Pb", "4e", 0.1076, 0.2418, 0.1421], ["Zr", "4e", 0.4212, 0.743, 0.0788], ["O", "4e", 0.1504, 0.6442, 0.5758], ["O", "4e", 0.3155, 0.0755, 0.4554], ["O", "4e", 0.4572, 0.5822, 0.3315]], "relaxed_in": "r²SCAN", "starting_structure": "a calculated one from the Alexandria database"}, "values": {"refractive_index_at_long_wavelengths": 2.27, "electronic_permittivity": 5.14, "refractive_index_at_589_nm": 2.35, "refractive_index_at_589_nm_by_polarisation": {"nearly perpendicular to the ab plane": 2.28, "along b": 2.38, "at 5° from a": 2.39}, "birefringence_at_long_wavelengths": 0.091, "birefringence_at_589_nm": 0.102, "abbe_number": 21, "onset_of_direct_absorption_at_1_per_μm_eV": 4.1, "onset_above_band_gap_eV": 0.1, "onset_of_direct_absorption_at_10_per_μm_eV": 4.27, "direct_absorption_at_589_nm_per_μm": 0, "efficiency_of_an_ideal_solar_cell_0.5_μm_thick_by_direct_absorption_percent": 0.0}, "measured": ["Measured on PbZrO3 (Pbam): electronic permittivity 4.8.", "Measured on PbZrO3 (Pbam): refractive index 2.16 (at 589 nm, least principal value).", "Measured on PbZrO3 (Pbam): refractive index 2.18 (at 589 nm, middle principal value).", "Measured on PbZrO3 (Pbam): refractive index 2.2 (at 589 nm, greatest principal value)."], "ground_state": {"method": "r²SCAN", "program": "dft", "energy_above_hull_meV_per_atom": 60, "magnetic_order": "none"}, "notes_on_the_results": {"notes": ["Every transition is moved up by 0.61 eV, which makes the least direct gap 4.10 eV, as in HSE06. The band gap in HSE06 is 4.00 eV, and without phonons nothing is absorbed between the two.", "The transition across r²SCAN's least direct gap, at a point near k = (0, 0.35, 0), is weak: its Kane energy 2|p|²/m is 0.83 eV, as a mean over polarisations. The first transition at that point whose mean Kane energy is 1 eV or more lies 1.05 eV higher.", "The polarisations' onsets lie close together: their spread, from where one reaches 1 per μm to where all do, is 0.07 eV.", "Up to 11 eV, the mean ε₂, smoothed, has a peak of 8.4 at 6.8 eV.", "Spin–orbit coupling, which is left out, narrows the least direct gap by 0.18 eV, and may move the onsets by as much.", "The remaining notes are on the crystal's structure and ground state.", "Another structure of this formula, a measured one (COD 2003071) in space group Pbam, lies 26 meV per atom below the crystal."]}, "run_times": {"this_property": ["HSE06 single point with band energies (20 atoms, 16 k-points, bands at 6 k-points): 29 s on 16 vCPUs (AMD EPYC).", "r²SCAN single point with independent-particle optics, 2 runs (20 atoms, 54 k-points): 29 s (1 k-point for the optics, 53 empty bands) and 11 min (83 empty bands) on 4 vCPUs (AMD EPYC).", "Together these used 52 vCPU-minutes."]}}